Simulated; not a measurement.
{"formula": "Ba2Ti6O11N2", "space_group": "Cm", "property": "band gap under pressure", "method": {"name": "r²SCAN, from cells of slightly less and more volume with the shape and atoms relaxed, at 0 K", "program": "dft", "known_error": "In our tests of r²SCAN on nine mostly stiff crystals without moments, the gap's dE/d ln V was on average 1.0 eV from the measured one and its dE/dP 7 meV per GPa, though a soft crystal's error per GPa can be many times that."}, "notes": ["The remaining notes are on the crystal's structure and ground state.", "The gap in r²SCAN is typically 20 to 30% too narrow, by our tests."], "caution": "Some of these results are doubtful; see the notes after them.", "structure": {"cell": {"a": 15.214, "b": 3.919, "c": 9.119, "beta": 98.45}, "sites": [["Ba", "2a", 0, 0, 0], ["Ba", "2a", 0.0974, 0, 0.5403], ["Ti", "2a", 0.3085, 0, 0.0151], ["Ti", "2a", 0.3785, 0, 0.3369], ["Ti", "2a", 0.4211, 0, 0.6752], ["Ti", "2a", 0.667, 0, 0.8641], ["Ti", "2a", 0.722, 0, 0.2099], ["Ti", "2a", 0.7895, 0, 0.542], ["O", "2a", 0.1873, 0, 0.8837], ["O", "2a", 0.3875, 0, 0.8642], ["O", "2a", 0.4216, 0, 0.1554], ["O", "2a", 0.4787, 0, 0.4783], ["O", "2a", 0.5533, 0, 0.7723], ["O", "2a", 0.6242, 0, 0.0649], ["O", "2a", 0.6819, 0, 0.3907], ["O", "2a", 0.7164, 0, 0.6852], ["O", "2a", 0.7918, 0, 0.0083], ["O", "2a", 0.8513, 0, 0.3455], ["O", "2a", 0.9155, 0, 0.6645], ["N", "2a", 0.2546, 0, 0.197], ["N", "2a", 0.312, 0, 0.5362]], "relaxed_in": "r²SCAN", "starting_structure": "a calculated one from the Alexandria database"}, "values": {"gap_slope_with_pressure_meV_per_GPa": -4.1, "gap_slope_with_log_volume_eV": 0.57, "least_direct_gap_slope_with_log_volume_eV": 1.37, "hydrostatic_bulk_modulus_GPa": 139}, "ground_state": {"method": "r²SCAN", "program": "dft", "energy_above_hull_meV_per_atom": 16, "band_gap_eV": 2.24, "magnetic_order": "none"}, "notes_on_the_results": {"notes": ["With 2% less and more volume (steps of 0.02 in ln V), and the shape and atoms relaxed, the pressure changes by +2.94 and −2.63 GPa, which is a bulk modulus of 139 GPa. Each 1% of volume changes a by 0.58%, b by 0.16% and c by 0.28%, and the angles too.", "The r²SCAN gap changes by −12 meV when squeezed and by +11 meV when stretched, so dE/d ln V is 0.57 eV and dE/dP is −4.1 meV per GPa.", "The least direct gap changes by −26 meV when squeezed and by +29 meV when stretched, so its dE/d ln V is 1.37 eV and its dE/dP is −9.8 meV per GPa.", "A slope of under 1 eV in the volume is within the method's error, so even its sign is unsure.", "The remaining notes are on the crystal's structure and ground state.", "Learned potentials relaxed some other structures of this formula and put them higher, and DFT didn't calculate them, so one may still be lower."]}, "run_times": {"this_property": ["r²SCAN relaxation in a fixed cell, 7 runs (21 atoms, 144 k-points): from 35 s (4 steps) to 64 s (7 steps) on 16 vCPUs, summing to 5.7 min.", "r²SCAN single point with band energies, 3 runs (21 atoms, 36 k-points): from 7 s (bands at 31 k-points) to 11 s (bands at 30 k-points) on 16 vCPUs (AMD EPYC), summing to 27 s.", "Together these used 99 vCPU-minutes."]}}